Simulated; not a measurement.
{"formula": "Zn3CoAl8O16", "space_group": "P-4m2", "property": "phonon spectrum", "method": {"name": "harmonic phonons by finite displacements in r²SCAN+U", "program": "The DFT code for the forces and phonopy 4.13 for the interpolation, with our own scripts for the force constants and sums", "known_error": "In our tests of r²SCAN on magnetic insulators, mostly with a U, the highest optical frequency at Γ, without any longitudinal shift, was typically 1% from the measured one and at worst 35% (17 crystals), and the entropy, which lacks the spins' part, up to 22% too low (4)."}, "notes": ["The force constants are from frozen waves at 6 distinct wavevectors, on a superlattice that is at least 11 Å across.", "The LO–TO splitting is from Born charges and ε∞ found by perturbation theory with PBEsol+U, on the crystal as relaxed in PBEsol+U, with a U of 3.32 eV on Co, so the longitudinal modes and the highest frequency are less sure than the rest.", "The optical frequencies at Γ are without the shift of the longitudinal modes.", "The sums over the modes are given whether or not the crystal survives to each temperature, and leave out anharmonicity, thermal expansion and the spins' part.", "But for a few atoms, the crystal's cell is nearly 2 copies of a smaller one.", "The smaller cell's bands and phonon branches are folded into this one's zone, so a gap may be direct, or a state or mode lie at Γ, only by that folding.", "An instability between the calculated wavevectors could be missed, as could a weak one to a uniform strain.", "The Debye temperature is that of a Debye spectrum with the same mean frequency, and can lie far from the usual one, which rests on the sound waves.", "The dispersion's lines are in the reciprocal axes of the conventional cell, and run from Γ up to the wave that doubles the primitive cell. A point with * is interpolated, which is least sure for the lowest branches, and can make a real mode imaginary. At ζ = 0 the longitudinal modes have their shift for that direction.", "The remaining notes are on the crystal's structure and ground state.", "In our tests on oxides, the gap in r²SCAN with a U missed measured ones by 0.5 eV on average, and was about as often too wide as too narrow.", "r²SCAN+U can choose the wrong magnetic order, or give one to a crystal that really has none."], "values": {"has_imaginary_modes": false, "highest_frequency_cm-1": 816, "optical_frequencies_at_gamma_cm-1": [157, 157, 165, 165, 194, 195, 196, 196, 206, 223, 223, 228, 233, 233, 257, 257, 257, 315, 320, 339, 340, 359, 359, 359, 362, 362, 383, 383, 396, 396, 402, 404, 420, 420, 436, 436, 448, 448, 468, 468, 468, 482, 482, 482, 499, 499, 503, 504, 509, 509, 509, 539, 539, 547, 549, 550, 550, 550, 602, 602, 616, 616, 622, 622, 637, 637, 652, 653, 653, 657, 659, 659, 659, 659, 669, 715, 720, 769, 772, 781, 783], "highest_longitudinal_frequency_at_gamma_cm-1": 813, "frequencies_at_zone_boundary_cm-1": {"Z": [105, 105, 108, 108, 153, 157, 178, 178, 183, 183, 188, 197, 232, 232, 239, 239, 249, 257, 277, 279, 285, 285, 287, 287, 348, 349, 385, 385, 387, 387, 396, 397, 398, 399, 412, 412, 453, 454, 461, 461, 463, 463, 469, 469, 471, 471, 495, 495, 496, 496, 496, 498, 524, 525, 532, 535, 572, 572, 577, 577, 583, 585, 587, 588, 609, 610, 629, 630, 630, 631, 631, 632, 662, 662, 666, 666, 706, 707, 766, 767, 780, 781, 797, 797], "X": [108, 111, 144, 146, 168, 170, 173, 174, 186, 188, 199, 208, 227, 234, 264, 265, 266, 267, 271, 274, 285, 287, 335, 338, 346, 347, 378, 381, 386, 387, 407, 408, 410, 412, 430, 431, 442, 446, 447, 447, 448, 448, 466, 467, 475, 476, 493, 494, 502, 503, 505, 505, 512, 512, 541, 544, 560, 560, 563, 568, 572, 574, 597, 599, 601, 602, 626, 626, 627, 628, 642, 642, 643, 643, 663, 665, 718, 718, 766, 768, 781, 781, 796, 796], "R": [121, 122, 123, 124, 154, 156, 158, 160, 185, 186, 218, 222, 227, 233, 234, 235, 247, 247, 327, 328, 330, 331, 341, 342, 346, 346, 346, 347, 398, 399, 399, 400, 408, 408, 408, 408, 442, 445, 447, 448, 449, 450, 482, 483, 484, 486, 492, 492, 492, 493, 498, 500, 501, 502, 563, 564, 564, 565, 570, 571, 572, 573, 574, 575, 578, 579, 637, 638, 638, 639, 641, 642, 642, 642, 644, 644, 717, 717, 766, 767, 782, 783, 815, 816], "M": [155, 157, 157, 158, 163, 165, 165, 169, 194, 195, 207, 207, 230, 232, 232, 233, 315, 316, 320, 320, 338, 339, 340, 340, 358, 362, 362, 365, 383, 383, 383, 384, 402, 402, 403, 405, 436, 437, 437, 438, 448, 448, 448, 448, 498, 499, 499, 500, 502, 504, 504, 504, 539, 539, 539, 539, 546, 548, 549, 549, 615, 616, 616, 617, 620, 621, 621, 622, 638, 638, 638, 638, 656, 656, 659, 660, 715, 715, 719, 720, 771, 772, 781, 781], "A": [160, 160, 162, 162, 162, 164, 164, 174, 192, 193, 204, 204, 254, 255, 259, 259, 280, 281, 281, 282, 334, 337, 337, 343, 358, 359, 362, 362, 410, 410, 410, 411, 412, 412, 412, 413, 435, 436, 436, 436, 438, 438, 438, 440, 499, 501, 501, 502, 503, 506, 506, 507, 530, 530, 532, 532, 543, 545, 545, 547, 600, 600, 601, 604, 616, 617, 622, 622, 630, 630, 632, 633, 661, 661, 663, 667, 732, 732, 735, 736, 771, 772, 780, 780]}, "dispersion_cm-1": {"(ζ, 0, 0)": {"ζ = 0": [0, 0, 0, 157, 157, 165, 165, 194, 195, 196, 196, 206, 223, 228, 229, 233, 236, 257, 257, 257, 315, 320, 339, 340, 359, 359, 359, 362, 362, 383, 383, 396, 396, 402, 404, 420, 420, 436, 436, 448, 448, 468, 468, 468, 482, 482, 499, 499, 503, 504, 508, 509, 509, 534, 539, 539, 547, 549, 550, 550, 602, 602, 610, 616, 616, 622, 622, 637, 638, 652, 653, 657, 659, 659, 659, 659, 669, 715, 720, 769, 772, 781, 783, 812], "ζ = 1/4*": [56, 80, 125, 150, 161, 163, 172, 186, 187, 191, 194, 207, 225, 233, 237, 244, 257, 266, 266, 284, 293, 308, 314, 319, 359, 367, 372, 372, 372, 392, 398, 400, 403, 416, 422, 425, 431, 433, 436, 437, 446, 465, 468, 480, 482, 484, 489, 490, 497, 502, 502, 519, 522, 524, 535, 539, 545, 549, 550, 562, 594, 595, 598, 610, 615, 616, 617, 620, 632, 632, 643, 647, 654, 659, 661, 664, 703, 715, 754, 767, 771, 781, 783, 811], "ζ = 1/2": [108, 111, 144, 146, 168, 170, 173, 174, 186, 188, 199, 208, 227, 234, 264, 265, 266, 267, 271, 274, 285, 287, 335, 338, 346, 347, 378, 381, 386, 387, 407, 408, 410, 412, 430, 431, 442, 446, 447, 447, 448, 448, 466, 467, 475, 476, 493, 494, 502, 503, 505, 505, 512, 512, 541, 544, 560, 560, 563, 568, 572, 574, 597, 599, 601, 602, 626, 626, 627, 628, 642, 642, 643, 643, 663, 665, 718, 718, 766, 768, 781, 781, 796, 796]}, "(ζ, ζ, 0)": {"ζ = 0": [0, 0, 0, 157, 157, 165, 165, 194, 195, 196, 196, 206, 223, 228, 229, 233, 236, 257, 257, 257, 315, 320, 339, 340, 359, 359, 359, 362, 362, 383, 383, 396, 396, 402, 404, 420, 420, 436, 436, 448, 448, 468, 468, 468, 482, 482, 499, 499, 503, 504, 508, 509, 509, 534, 539, 539, 547, 549, 550, 550, 602, 602, 610, 616, 616, 622, 622, 637, 638, 652, 653, 657, 659, 659, 659, 659, 669, 715, 720, 769, 772, 781, 783, 812], "ζ = 1/4*": [105, 107, 156, 161, 161, 165, 166, 177, 183, 191, 193, 202, 235, 237, 252, 255, 259, 277, 281, 281, 286, 287, 339, 340, 348, 358, 361, 386, 386, 396, 399, 410, 410, 412, 412, 413, 435, 435, 437, 437, 455, 462, 462, 470, 472, 495, 496, 499, 500, 501, 506, 507, 523, 530, 532, 533, 545, 545, 571, 573, 585, 588, 600, 602, 611, 617, 622, 628, 629, 630, 632, 633, 661, 666, 666, 666, 706, 732, 736, 767, 771, 780, 781, 789], "ζ = 1/2": [155, 157, 157, 158, 163, 165, 165, 169, 194, 195, 207, 207, 230, 232, 232, 233, 315, 316, 320, 320, 338, 339, 340, 340, 358, 362, 362, 365, 383, 383, 383, 384, 402, 402, 403, 405, 436, 437, 437, 438, 448, 448, 448, 448, 498, 499, 499, 500, 502, 504, 504, 504, 539, 539, 539, 539, 546, 548, 549, 549, 615, 616, 616, 617, 620, 621, 621, 622, 638, 638, 638, 638, 656, 656, 659, 660, 715, 715, 719, 720, 771, 772, 781, 781]}, "(0, 0, ζ)": {"ζ = 0": [0, 0, 0, 157, 157, 165, 165, 194, 195, 196, 196, 208, 223, 223, 233, 233, 235, 257, 257, 257, 315, 320, 339, 340, 359, 359, 359, 362, 362, 383, 383, 396, 396, 402, 404, 420, 420, 436, 436, 448, 448, 468, 468, 468, 482, 482, 499, 499, 503, 504, 508, 509, 509, 534, 539, 539, 547, 549, 550, 550, 602, 602, 610, 616, 616, 622, 622, 637, 637, 653, 653, 656, 659, 659, 659, 659, 669, 715, 720, 769, 772, 781, 783, 812], "ζ = 1/4*": [57, 57, 83, 141, 141, 171, 171, 190, 191, 191, 191, 203, 228, 228, 236, 236, 240, 263, 263, 263, 287, 297, 326, 326, 336, 356, 367, 367, 380, 396, 398, 399, 399, 400, 407, 417, 430, 442, 442, 455, 455, 467, 467, 477, 481, 482, 482, 498, 498, 502, 502, 517, 522, 524, 525, 531, 556, 556, 559, 570, 598, 599, 599, 599, 615, 622, 622, 629, 632, 642, 642, 649, 652, 652, 665, 665, 692, 708, 757, 768, 769, 782, 784, 810], "ζ = 1/2": [105, 105, 108, 108, 153, 157, 178, 178, 183, 183, 188, 197, 232, 232, 239, 239, 249, 257, 277, 279, 285, 285, 287, 287, 348, 349, 385, 385, 387, 387, 396, 397, 398, 399, 412, 412, 453, 454, 461, 461, 463, 463, 469, 469, 471, 471, 495, 495, 496, 496, 496, 498, 524, 525, 532, 535, 572, 572, 577, 577, 583, 585, 587, 588, 609, 610, 629, 630, 630, 631, 631, 632, 662, 662, 666, 666, 706, 707, 766, 767, 780, 781, 797, 797]}}, "density_of_states": {"bin_width_cm-1": 50, "percent_of_modes": [0, 1, 3, 9, 6, 6, 5, 7, 12, 10, 9, 9, 11, 4, 3, 6, 1]}, "mean_frequency_cm-1": 452, "mean_frequency_by_element_cm-1": {"Zn": 206, "Co": 232, "Al": 430, "O": 523}, "debye_temperature_of_the_mean_frequency_K": 868, "widest_gap_cm-1": 0, "zero_point_energy_meV_per_atom": 84.1, "vibrational_free_energy_meV_per_atom": {"50 K": 84, "100 K": 84, "200 K": 79, "298 K": 69, "600 K": 5, "1000 K": -133}, "vibrational_entropy_J_per_K_mol_atoms": {"50 K": 0.3, "100 K": 1.9, "200 K": 7.2, "298 K": 12.9, "600 K": 26.9, "1000 K": 38.8}, "isochoric_heat_capacity_J_per_K_mol_atoms": {"50 K": 0.9, "100 K": 4.2, "200 K": 11.8, "298 K": 16.8, "600 K": 22.4, "1000 K": 24.0}, "isochoric_specific_heat_at_298_K_J_per_g_K": 0.648, "mean_on_site_force_constant_N_per_m": {"Zn": 203, "Co": 233, "Al": 333, "O": 281}, "rms_displacement_along_one_axis_at_298_K_Å": {"Zn": 0.064, "Co": 0.062, "Al": 0.057, "O": 0.062}, "rms_displacement_along_one_axis_at_0_K_Å": {"Zn": 0.038, "Co": 0.038, "Al": 0.042, "O": 0.048}, "rms_displacement_by_axis_at_298_K_Å": {"Zn": {"c": 0.064, "perpendicular to c": 0.064}, "Co": {"c": 0.062, "perpendicular to c": 0.062}, "Al": {"c": 0.058, "perpendicular to c": 0.057}, "O": {"c": 0.062, "perpendicular to c": 0.061}}}, "structure": {"cell": {"a": 5.718, "c": 8.086}, "sites": [["Zn", "1a", 0, 0, 0], ["Zn", "2g", 0, 0.5, 0.2498], ["Co", "1c", 0.5, 0.5, 0.5], ["Al", "4j", 0.25, 0, 0.3746], ["Al", "4k", 0.2497, 0.5, 0.8753], ["O", "4j", 0.2218, 0, 0.6108], ["O", "4j", 0.2781, 0, 0.1386], ["O", "4k", 0.2206, 0.5, 0.6402], ["O", "4k", 0.2784, 0.5, 0.1109]], "relaxed_in": "r²SCAN+U (U = 2.3 eV on Co)", "starting_structure": "a calculated one from the Alexandria database"}, "ground_state": {"method": "r²SCAN+U", "program": "dft", "energy_above_hull_meV_per_atom": 0, "magnetic_order": "antiferromagnetic"}, "notes_on_the_results": {"notes": ["The zone's boundary is listed only where a wave doubles the cell. The softest mode there has 48% of its kinetic energy on Zn, 27% on O and 25% on Al, and moves the atoms mostly perpendicular to c. Zn moves furthest.", "The spectrum has no gap wider than 6 cm⁻¹.", "The forces are those of its calculated antiferromagnetic order at 0 K."]}, "run_times": {"this_property": ["r²SCAN+U single point (56 atoms, 16 k-points, spin-polarised): 51 s on 4 vCPUs (AMD EPYC).", "r²SCAN+U single point, 116 runs (spin-polarised): from 17 s (56 atoms, 16 k-points) to 1.8 min (112 atoms, 8 k-points) on 16 vCPUs, summing to 68 min.", "PBEsol+U single point, 2 runs (56 atoms, 16 k-points, spin-polarised): 25 to 28 s each on 4 vCPUs (AMD EPYC).", "PBEsol+U single point (56 atoms, 75 k-points, spin-polarised): 27 s on 16 vCPUs (AMD EPYC).", "PBEsol+U search for the lowest filling of the orbitals (56 atoms, 9 k-points, spin-polarised, light settings): 32 s on 4 vCPUs (AMD EPYC).", "PBEsol+U relaxation (56 atoms, 16 k-points, spin-polarised, 5 steps): 16 s on 16 vCPUs (AMD EPYC).", "PBEsol+U single point with band energies, 2 runs (56 atoms, 75 k-points, spin-polarised): 38 s (bands at 14 k-points) and 60 s (bands at 38 k-points) on 16 vCPUs (AMD EPYC).", "PBEsol+U DFPT permittivity and Born charges with their ground state (56 atoms, 16 k-points, further k-points of its own for the field's response, spin-polarised): 63 s on 16 vCPUs (AMD EPYC).", "phonopy, phonon spectrum and thermal properties from given force constants (28 atoms): 4 s on 4 vCPUs (AMD EPYC).", "phonopy, phonon density of states from given force constants (28 atoms): 2 s on 4 vCPUs (AMD EPYC).", "phonopy, phonon dispersion from given force constants (28 atoms): 2 s on 4 vCPUs (AMD EPYC).", "Together these used 19 vCPU-hours."]}}